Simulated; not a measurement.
{"formula": "BaMg2AgAu4", "space_group": "R-3m", "property": "optical response and colour of a metal", "method": {"name": "r²SCAN", "program": "dft", "known_error": "In our tests on 21 metals, its reflectance near 633 nm missed the measured one by 4 percentage points in the median, but by 19 to 28 in copper, TiN and AuAl₂, and in an earlier test by 38 in VN."}, "notes": ["The spectrum is that of independent particles, without local fields or spin–orbit coupling. The free electrons' damping isn't calculated, but taken as 0.1 eV. The transitions between bands are smeared by 0.1 eV, and their lifetimes, which would smooth peaks and dips, are left out.", "A reflectance is a flat surface's at normal incidence, and the colour is that of its mirror reflection in daylight. They and ε are means over polarisations. The film is free-standing and has that mean ε, and the sunlight is AM1.5G. The sphere is far smaller than the wavelength, and a value for a range is a mean over photon energy.", "r²SCAN puts the filled d bands of Au too high, so any transitions from them begin too low, in a true metal by some tenths of an eV.", "The lowest plasmon is taken as the first energy at which ε₁ rises through zero with an ε₂ under 2, or under 5 if that zero is sharp."], "values": {"unscreened_plasma_energy_of_free_electrons_eV": 4.51, "least_unscreened_plasma_energy_over_polarisations_eV": 2.16, "polarisation_of_plasmon_and_onset": "across c", "lowest_plasmon_eV": null, "interband_onset_eV": null, "reflectance_percent": {"450 nm": 69, "550 nm": 71, "633 nm": 70, "650 nm": 71}, "permittivity_at_633_nm": {"ε1": -14, "ε2": 22}, "interband_ε2": {"0.5 eV": 34, "0.75 eV": 33, "1 eV": 37, "1.25 eV": 39, "1.5 eV": 35, "2 eV": 21, "3 eV": 5.6, "5 eV": 3.4}, "plasmonic_quality_−ε1/ε2_at_633_nm": 0.65, "colour_CIELAB": {"L*": 87, "a*": -1, "b*": 1, "C*": 1}, "sunlight_absorbed_by_an_opaque_piece_percent": 31, "daylight_through_a_10_nm_film_percent": 22, "width_of_hyperbolic_range_eV": 0.0, "absorption_of_a_small_sphere_in_water_um2_per_um3": {"400 to 700 nm": 19, "700 to 1350 nm": 3.5}, "mean_interband_ε2_from_800_to_2500_nm": 37}, "structure": {"cell": {"a": 4.619, "c": 29.192}, "sites": [["Ba", "3a", 0, 0, 0], ["Mg", "6c", 0, 0, 0.2273], ["Ag", "3b", 0, 0, 0.5], ["Au", "6c", 0, 0, 0.127], ["Au", "6c", 0, 0, 0.4055]], "relaxed_in": "r²SCAN", "starting_structure": "a calculated one from the Alexandria database"}, "ground_state": {"method": "r²SCAN", "program": "dft", "energy_above_hull_meV_per_atom": 105, "magnetic_order": "none"}, "notes_on_the_results": {"notes": ["The free electrons' plasma energy is 4.51 eV (5.3 across c and 2.2 along c). The plasmon is given for light polarised across c, where the crystal conducts best. That polarisation's ε₁ first rises through zero at 7.35 eV, but with an ε₂ of 2.1 that is too damped to count as a plasmon. With such a loss a zero counts only if its width is under a fifth of its energy, and this one's width is 6.33 eV. That polarisation has no plasmon up to 20 eV.", "Up to 8 eV, the mean ε₂ of the transitions between bands has a local peak of 40 at 1.2 eV. For light polarised across c, the ε₂ of the transitions between bands is already over 1 at 0.3 eV, the lowest energy that is looked at, so no onset is given.", "At 633 nm, depending on the polarisation, it reflects 69% across c and 73% along c, a contrast of 4 points.", "The absorption of a small sphere of it in water has no strong, clear peak between 0.5 and 5 eV, but rises to 99 μm² per μm³ by 5 eV. The sphere's plasmon needs ε₁ near −3.5 and a small ε₂.", "From 0.3 eV, the lowest energy that is looked at, to 1.68 eV, ε₁ is negative for one polarisation and positive for another, and that is the widest of several such stretches. But to count as hyperbolic it has to be larger in size than ε₂ in both, and no such range is 0.05 eV wide. Within that stretch it comes nearest at 0.62 eV, where ε is −43 + 46i across c and 28 + 30i along c."]}, "run_times": {"this_property": ["r²SCAN single point with independent-particle optics (8 atoms, 392 k-points, 120 bands, k·p interpolation between the k-points): 2.2 min on 4 vCPUs (Intel Xeon)."]}}